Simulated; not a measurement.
{"formula": "CaAu2SnSe4", "space_group": "I222", "property": "orbital make-up of the electronic states", "method": {"name": "r²SCAN+rVV10, with Löwdin's projections of the states", "program": "our DFT code", "known_error": "In our tests on 61 crystals, our DFT code and VASP agreed within 0.05 eV on a centre and 1 point on a share nine times in ten, but another choice of orbitals often changes a share by 10 to 60% of itself, and typically moves a centre by 0.1 eV, or by 0.3 for an early metal's d and 0.7 for a metal's p."}, "notes": ["Our DFT code projects the states on free atoms' orbitals, made orthogonal by Löwdin's method, and our own script averages over energy, so counts and shares are approximate.", "A shell's centre is the mean energy of the middle 80% of its filled states, over all its element's atoms, and its marks are the means around their 10% and 90% points. Its count includes its share of the bonds, so a formally empty shell has one too.", "Energies are from the valence-band top, and states are counted down to −12 eV, or −17 for Sn 5s, Sn 5p and Se 4p. A shell may have gaps between its marks, so its centre is a mean and needn't be a level. Weight in a distant band can pull a mark far out, and the centre too.", "The shares of the highest filled and the lowest empty state are means over any states that are degenerate with them. Those within 0.3 eV can differ, since a flatter band nearby can outweigh that state.", "The empty d shell of Ca is projected on for the shares, and not for the counts.", "The d shell of Ca is wide enough to take in part of the neighbours' states, so its weight in the filled states can be too high.", "These states are calculated without spin–orbit coupling, which would split Au 5d, Se 4p and Sn 5p.", "The remaining notes are on the crystal's structure and ground state.", "The gap in r²SCAN+rVV10 is typically 20 to 30% too narrow, by our tests."], "caution": "Some of these results are doubtful; see the notes after them.", "structure": {"cell": {"a": 6.697, "b": 7.294, "c": 8.876}, "sites": [["Ca", "2a", 0, 0, 0], ["Au", "4h", 0.5, 0.2853, 0], ["Sn", "2d", 0, 0.5, 0], ["Se", "8k", 0.2111, 0.288, 0.8337]], "relaxed_in": "r²SCAN+rVV10", "starting_structure": "a calculated one from the Alexandria database"}, "values": {"filled_shells": {"Au 5d": {"electrons_per_atom": 9.6, "centre_eV": -2.98, "lower_mark_eV": -4.6, "upper_mark_eV": -1.4}, "Sn 5s": {"electrons_per_atom": 1.3, "centre_eV": -8.25, "lower_mark_eV": -13.8, "upper_mark_eV": -5.1}, "Sn 5p": {"electrons_per_atom": 2.1, "centre_eV": null, "lower_mark_eV": null, "upper_mark_eV": -1.9}, "Se 4p": {"electrons_per_atom": 4.7, "centre_eV": -2.74, "lower_mark_eV": -5.4, "upper_mark_eV": -1.0}}, "shares_within_0.3_eV_of_the_valence_band_top_percent": {"Se 4p": 35, "Au 5d": 30, "Sn 5p": 2, "Ca 3d": 1, "the rest": 33}, "shares_within_0.3_eV_of_the_conduction_band_bottom_percent": {"Se 4p": 42, "Sn 5s": 25, "Ca 3d": 7, "Au 5d": 5, "Sn 5p": 1, "the rest": 20}, "shares_of_the_highest_filled_state_percent": {"Au 5d": 30, "Se 4p": 28, "Sn 5p": 2, "Ca 3d": 1, "the rest": 40}, "shares_of_the_lowest_empty_state_percent": {"Se 4p": 33, "Sn 5s": 17, "Ca 3d": 10, "Au 5d": 8, "the rest": 32}}, "ground_state": {"method": "r²SCAN+rVV10", "program": "our DFT code", "energy_above_hull_meV_per_atom": 93, "magnetic_order": "none"}, "notes_on_the_results": {"notes": ["Part of Sn 5p lies far down, among the s bands, which pull its lower mark down to −13.1 eV, and can pull its centre too, which comes out at −5.42 eV, so neither is given as a value.", "The rest of the states lies in shells that aren't named, such as most elements' outer s, or in no orbital, as between the atoms. At the highest filled state it is so large that the named shells are a poor description. Most metals' empty p shells aren't projected on, so their neighbours' counts and shares take in part of that weight."]}, "run_times": {"this_property": ["Our DFT code, r²SCAN+rVV10 single point with density of states, 2 runs (8 atoms, 5×5×5 k-mesh, 11×11×11 k-mesh for the density of states): 36 to 38 s each on 16 vCPUs (AMD EPYC).", "Of these, the runs added for the analysis of the shells (methods run: r²SCAN+rVV10) used 9.6 vCPU-minutes.", "Of these, the runs added for the analysis of the band edges (methods run: r²SCAN+rVV10) used 10 vCPU-minutes.", "A calculation may also rest on runs that weren't added for it."]}}